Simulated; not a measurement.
{"material": "amorphous Nb₅₁Ge₁₇Ti₁₇La₁₅ oxide", "family": "optical oxide films and glasses", "design": {"base": "Nb", "second": "La", "second_percent": 15, "third": "Ge", "third_percent": 17, "fourth": "Ti", "fourth_percent": 17}, "nominal_atomic_percent": {"Ge": 5.35, "La": 4.72, "Nb": 16.04, "O": 68.55, "Ti": 5.35}, "method": "One cell of this glass, which learned potentials quenched from the melt and DFT then relaxed. One cell's values scatter about the glass's. Springs kept the hot anions from pairing. So fast a quench leaves more disorder than a real glass has, and the composition may really crystallise or unmix. VASP then calculated the cells in r²SCAN+rVV10 at one k-point, without spin. A cell counts as relaxed if no force is over 0.15 eV/Å. A learned potential proposes how the ions follow a strain or a field, and directions in which it slides are pinned. That can leave one cell's modulus a fifth too high. The moduli are Voigt's averages, an upper bound. Neighbours are counted within 1.32 times the cation's usual distance to its three nearest anions, and their means are over the cations. The mean bond length averages each kind of bond's median. The formation energy is from the elements' crystals and molecules, whose runs had their own cutoff and k-meshes, with no correction. The electrons' responses are plain r²SCAN's. The spectrum is of independent electrons on a finer mesh, with the empty bands raised by HSE06's shift. Tauc's line is fitted where α is 30,000 to 200,000 per cm, and no gap is given where it ends well below the cells' lowest transitions. The index is at 633 nm, from ε∞ in a finite field, with that spectrum's dispersion.", "check_against_measurements": {"summary": "Against measurements on dense films and bulk glasses of oxides and oxynitrides, this method's mean error, and its root-mean-square error in a change, were: density 1% low and 5% (45 cases); Young's modulus 18% low and 21% (29 cases); index 1% high and 3% (34 cases); dielectric constant κ 3% low and 37% (76 cases); Tauc gap 13% low and 23% (31 cases, and 1 with no value). Over amorphous materials of all sorts, they were 1% high and 2% for 50 bond lengths, and 1% high and 13% for 53 coordination numbers. No formation energy or thermal conductivity was compared.", "properties": {"density": {"bar": "met", "least_change_taken_as_resolved": "12%"}, "Young's modulus": {"bar": "missed, with an error in a change of 21% (23% among films), against a bar of 11% and 64% for predicting no change", "least_change_taken_as_resolved": "26%"}, "refractive index": {"bar": "missed, with an error in a change of 4.1% among films, against a bar of 3.5% and 19% for predicting no change", "least_change_taken_as_resolved": "7%"}, "dielectric constant κ": {"bar": "missed, with an error in a change of 37% (45% among films), against a bar of 15% and 90% for predicting no change", "least_change_taken_as_resolved": "57%"}, "Tauc gap": {"bar": "missed, with an error in a change of 23%, against a bar of 9% and 39% for predicting no change", "least_change_taken_as_resolved": "26%"}, "mean bond length": {"bar": "missed, with an error in a change of 2.7% among films, against a bar of 2% and 22% for predicting no change", "least_change_taken_as_resolved": "4%"}, "mean coordination number": {"bar": "missed, with an error in a change of 13% (15% among films), against a bar of 10% and 69% for predicting no change", "least_change_taken_as_resolved": "17%"}}}, "atoms_in_the_cell": {"Ge": 5, "La": 5, "Nb": 17, "O": 70, "Ti": 5}, "density_g_per_cm3": 4.531, "youngs_modulus_gpa": 74.157, "mean_coordination": 5.562, "mean_bond_length_angstrom": 2.041, "formation_energy_ev_per_atom": -2.895, "static_dielectric_constant": 18.051, "refractive_index": 2.097, "tauc_gap_ev": 4.24, "bulk_modulus_gpa": 50.727, "shear_modulus_gpa": 29.513, "electronic_dielectric_constant": 4.198, "hse06_gap_between_levels_at_gamma_ev": 4.246, "failures": [], "structure_from_the_learned_potential": {"cubic_cell_side_angstrom": 11.33, "positions_angstrom": {"Ge": [[2.793, 7.479, 10.45], [0.604, 4.97, 2.711], [10.556, 3.003, 7.777], [3.476, 6.199, 2.023], [4.421, 7.032, 5.231]], "La": [[6.287, 1.024, 1.239], [11.136, 7.27, 0.476], [6.505, 7.554, 0.698], [5.322, 5.342, 8.541], [10.617, 11.227, 8.885]], "Nb": [[9.343, 9.948, 1.105], [10.812, 5.727, 5.76], [8.547, 4.845, 2.943], [2.611, 2.526, 1.674], [3.599, 1.163, 4.836], [7.338, 2.052, 8.66], [2.376, 3.301, 9.418], [4.092, 0.234, 8.462], [9.12, 1.342, 3.143], [11.25, 0.374, 5.336], [2.073, 10.675, 0.18], [7.233, 10.349, 9.849], [6.904, 9.252, 4.049], [7.583, 6.28, 6.161], [5.215, 4.295, 0.51], [8.922, 7.4, 8.844], [3.737, 9.411, 3.36]], "O": [[4.881, 2.449, 5.453], [7.429, 1.798, 6.765], [8.969, 0.585, 1.415], [3.319, 4.51, 1.436], [1.085, 8.145, 7.58], [3.886, 0.326, 6.528], [4.382, 2.328, 0.906], [8.308, 9.766, 2.912], [9.91, 4.188, 6.697], [6.8, 10.088, 0.32], [4.137, 3.954, 10.132], [10.841, 0.239, 3.527], [3.519, 11.125, 10.504], [9.372, 1.24, 5.166], [3.738, 7.25, 9.011], [3.599, 7.299, 3.471], [6.929, 4.026, 3.534], [7.609, 6.173, 8.093], [5.801, 6.866, 6.48], [7.321, 1.248, 3.344], [5.664, 9.095, 2.575], [2.102, 0.738, 1.545], [9.231, 10.396, 10.556], [7.19, 0.966, 10.299], [2.804, 9.573, 1.816], [1.885, 2.919, 11.109], [0.961, 3.369, 2.253], [2.56, 9.55, 4.77], [5.04, 8.69, 4.941], [3.076, 7.275, 6.375], [6.831, 4.544, 6.152], [4.38, 11.28, 3.614], [9.841, 6.428, 10.009], [6.986, 3.733, 9.009], [9.447, 3.124, 2.714], [1.594, 6.294, 2.058], [8.197, 11.074, 8.133], [0.717, 0.095, 10.569], [0.547, 4.923, 4.469], [1.708, 8.804, 10.809], [9.398, 2.173, 8.816], [4.512, 5.296, 4.833], [8.959, 5.558, 4.706], [3.749, 7.263, 0.566], [3.306, 2.515, 3.45], [10.395, 5.591, 2.174], [11.104, 9.573, 1.26], [6.948, 10.58, 5.387], [0.61, 5.707, 7.178], [3.115, 9.859, 8.063], [7.861, 5.984, 1.788], [8.929, 8.159, 0.765], [6.712, 3.325, 0.838], [9.774, 10.278, 6.054], [1.539, 6.315, 9.922], [5.267, 5.773, 1.918], [5.952, 5.701, 10.729], [0.573, 3.494, 8.756], [2.715, 1.634, 8.701], [7.51, 8.346, 9.677], [5.585, 10.35, 9.001], [0.755, 10.236, 6.428], [5.402, 1.544, 8.474], [9.384, 7.118, 6.813], [11.187, 7.572, 5.243], [7.537, 7.653, 4.721], [10.094, 8.866, 8.422], [2.949, 4.785, 7.991], [11.161, 1.507, 6.984], [1.679, 1.064, 5.012]], "Ti": [[2.123, 6.391, 8.014], [5.691, 3.93, 4.855], [2.365, 9.132, 6.668], [10.788, 8.725, 6.608], [8.167, 0.21, 6.298]]}}, "structure_relaxed_by_dft": {"cubic_cell_side_angstrom": 11.356, "positions_angstrom": {"Ge": [[2.791, 7.452, 10.469], [0.62, 4.962, 2.73], [10.57, 3.028, 7.786], [3.5, 6.204, 2.034], [4.447, 7.038, 5.266]], "La": [[6.314, 1.038, 1.26], [11.149, 7.27, 0.5], [6.525, 7.589, 0.707], [5.339, 5.361, 8.55], [10.628, 11.264, 8.884]], "Nb": [[9.351, 9.978, 1.103], [10.834, 5.763, 5.775], [8.568, 4.88, 2.958], [2.639, 2.512, 1.64], [3.608, 1.144, 4.83], [7.349, 2.051, 8.671], [2.375, 3.361, 9.447], [4.08, 0.241, 8.48], [9.127, 1.372, 3.173], [11.284, 0.39, 5.352], [2.073, 10.663, 0.164], [7.238, 10.384, 9.86], [6.905, 9.262, 4.082], [7.609, 6.278, 6.182], [5.242, 4.327, 0.506], [8.95, 7.414, 8.859], [3.748, 9.403, 3.356]], "O": [[4.882, 2.422, 5.475], [7.45, 1.817, 6.767], [8.943, 0.572, 1.461], [3.374, 4.495, 1.471], [1.096, 8.178, 7.566], [3.846, 0.312, 6.55], [4.393, 2.327, 0.83], [8.287, 9.748, 2.907], [9.914, 4.222, 6.713], [6.804, 10.119, 0.312], [4.127, 4.014, 10.151], [10.832, 0.233, 3.549], [3.521, 11.116, 10.513], [9.397, 1.273, 5.179], [3.74, 7.262, 9.018], [3.617, 7.298, 3.491], [6.949, 4.091, 3.577], [7.641, 6.18, 8.118], [5.821, 6.875, 6.52], [7.325, 1.283, 3.385], [5.658, 9.08, 2.591], [2.107, 0.728, 1.497], [9.234, 10.453, 10.585], [7.183, 0.979, 10.315], [2.814, 9.597, 1.813], [1.876, 2.968, 11.141], [1.011, 3.353, 2.305], [2.578, 9.569, 4.784], [5.062, 8.702, 4.969], [3.086, 7.293, 6.392], [6.822, 4.543, 6.198], [4.424, 11.255, 3.647], [9.879, 6.462, 10.037], [6.972, 3.722, 9.057], [9.449, 3.148, 2.723], [1.618, 6.277, 2.053], [8.194, 11.113, 8.143], [0.714, 0.04, 10.567], [0.563, 4.96, 4.491], [1.698, 8.775, 10.84], [9.406, 2.183, 8.819], [4.54, 5.293, 4.872], [8.982, 5.573, 4.73], [3.761, 7.247, 0.557], [3.386, 2.45, 3.411], [10.433, 5.591, 2.189], [11.116, 9.6, 1.256], [6.971, 10.608, 5.399], [0.6, 5.746, 7.201], [3.136, 9.864, 8.103], [7.889, 6.051, 1.832], [8.947, 8.189, 0.742], [6.729, 3.364, 0.9], [9.803, 10.334, 6.077], [1.566, 6.26, 9.932], [5.3, 5.798, 1.918], [5.992, 5.724, 10.753], [0.571, 3.51, 8.763], [2.753, 1.684, 8.759], [7.544, 8.395, 9.671], [5.599, 10.39, 9.006], [0.756, 10.285, 6.474], [5.419, 1.525, 8.461], [9.413, 7.13, 6.835], [11.187, 7.609, 5.236], [7.554, 7.67, 4.769], [10.098, 8.903, 8.413], [2.966, 4.799, 7.958], [11.175, 1.532, 6.982], [1.678, 1.076, 5.007]], "Ti": [[2.144, 6.4, 8.0], [5.706, 3.913, 4.891], [2.388, 9.18, 6.677], [10.822, 8.766, 6.616], [8.191, 0.227, 6.304]]}}, "run_times": ["melt and quench on the learned potential PET-MAD-S 1.6 (with VASP's single points, to correct its pressure), 6 runs (98 to 102 atoms): 7,006 to 8,616 s each on 4 vCPUs (AMD EPYC).", "r²SCAN+rVV10 relaxation in VASP, 6 runs (98 to 102 atoms): 1,007 to 3,006 s each on 16 vCPUs (AMD EPYC, Intel Xeon).", "r²SCAN response to a field in VASP, 4 runs (101 to 102 atoms): 3,167 to 5,546 s each on 16 vCPUs (AMD EPYC, Intel Xeon).", "r²SCAN response to a field in VASP (again, by damped steps, as the Born charges had missed their sum rule), 2 runs (102 atoms): 7,153 to 9,262 s each on 16 vCPUs (AMD EPYC).", "r²SCAN+rVV10 force constants in VASP, 4 runs (101 to 102 atoms): 1,703 to 2,296 s each on 16 vCPUs (AMD EPYC, Intel Xeon).", "r²SCAN+rVV10 elastic constants in VASP, 6 runs (98 to 102 atoms): 2,196 to 3,712 s each on 16 vCPUs (AMD EPYC).", "HSE06 levels in VASP, 4 runs (101 to 102 atoms): 444 to 575 s each on 16 vCPUs (AMD EPYC, Intel Xeon).", "r²SCAN optical spectrum in VASP, 4 runs (101 to 102 atoms): 1,135 to 1,764 s each on 16 vCPUs (AMD EPYC, Intel Xeon)."]}